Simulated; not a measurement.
{"title": "On amorphous AlOF, SiBr₄ hands one Br to one Al atom, and leaves with one of the surface's halogen atoms", "sort": "barrier of a ligand exchange", "process": "A model of a step in thermal atomic layer etching. Materials and reagents are varied systematically, so this pair needn't be a known or workable etch.", "equation": "F* + SiBr₄ → Br* + SiFBr₃", "notation": "A star marks what is bound to the surface. Each gas is the one written molecule, though some would condense or form dimers, as those of Al and Ga do strongly.", "surface": "amorphous AlOF. The reacting atom is one of the top Al atoms, chosen for its bonds to F. It starts with 4 F and 2 O as neighbours, of which 1 F is terminal. Only paths that hand the ligand to that atom were searched. A deeper search found a form 0.21 eV lower in r²SCAN+rVV10, from which no path was sought.", "series": [{"series": "On fluorides and fluorinated surfaces, SiBr₄ hands one Br to a metal atom, and leaves with one of the surface's halogen atoms", "what_changes": "the surface", "here": "amorphous AlOF"}, {"series": "On amorphous AlOF, a reagent hands one Br to one Al atom, and leaves with one of the surface's halogen atoms", "what_changes": "the reagent", "here": "SiBr₄"}, {"series": "On amorphous AlOF, SiL₄ hands one L to one Al atom, and leaves with one of the surface's halogen atoms", "what_changes": "the ligand L", "here": "Br"}], "method": {"slab": "The slab is the lowest of 16 melts that were quenched within about 25 ps by the learned potential PET-MAD with D3(BJ). Both its sides were relaxed in r²SCAN+rVV10 before its lowest atoms were held. For this record DFT relaxed all but the 50 held atoms of the slab's 108 (Al₃₆O₃₆F₃₆), in a periodic cell of 11.80 by 11.80 Å at 90° (1.39 nm²) that is 27.5 Å high.", "dft": "Plane-wave PAW DFT, with a cutoff of 570 eV (around which the plane waves fade out), the Γ point alone, Gaussian smearing of 0.02 eV and a dipole correction. Each gas is one molecule in a box, at the same cutoff. Structures were converged on r²SCAN+rVV10's own forces, to 0.03 eV/Å unless a doubt says otherwise, by our optimiser, in which a learned potential only chooses the next point. Each energy is then a single point with a search for lower electronic states, magnetic ones included. The values in HSE06-D3(BJ), rev-vdW-DF2, RPBE and ωB97M-V are such single points on r²SCAN+rVV10's structures, and not those methods' own minima or saddles. RPBE has no dispersion term, so can put a state that dispersion binds, as it does a large adsorbed molecule, far too high.", "search": "Paths were searched with the potential PET-MAD (PET-MAD-S 1.6, learned from r²SCAN without spin), with D3(BJ) added. From 60 choices of reacting atoms it relaxed 259 poses with the bonds half made, tried to climb from 36 of them to saddles, and drove the bonds from 20 other starts, and found 27 paths, repeats included. The choices were of these sorts: Si goes to a terminal F of the same Al atom; Si goes to a bridging F of the same Al atom; Si goes to a terminal F that isn't bonded to that Al atom; Si goes to a bridging F that isn't bonded to that Al atom. 3 of the lowest paths were then tried in the DFT run that gave the path that was first chosen. Each saddle has a negative curvature in DFT, and was followed down on both sides. A lower path, or another reaction altogether, may exist. Any barrier between the gas and the path's start wasn't searched for in DFT. Where a path's products lie above its saddle, it was ranked mostly by their energy in the potential. The potential also searched for deeper bound states, from about 30 starts in which the ligand had already passed. By the potential, none was deep enough for its rise to the products to exceed the path's largest.", "zero_point_terms": "They are harmonic, from the vibrations of 13 atoms at and around the reacting bonds, with all the others held.", "warnings": "The optimiser's points go through the program's interface for dynamics, which can warn of a trajectory's energy whenever the search jumps to an unrelated structure. A real change of electronic state at a given structure shows against its single point, and is then listed as a doubt."}, "known_errors": ["This sort missed our check against the temperatures at which chlorosilanes begin to exchange Cl for F on fluoride powders, which tests only an order. Over 14 cases, the path's highest point over the free reagent in r²SCAN+rVV10 put 16 of 22 like pairs (73%) in the measured order, where the mark was 75% and chance gives 50%. No other reagent or sort of surface was tested. Si(CH₃)₄, which doesn't react, lay above SiCl₄ on 5 of the 5 fluorides that have both values, where the mark was 5 of 6. No single step's measured barrier was found.", "A search with twice the effort and another seed led DFT to a highest saddle or a product over 0.1 eV lower in 8 of 28 repeated cases (by up to 1.19 eV), and to another sort of outcome in 3. On bare oxides alone, it found a lower one in 4 of 7. A finer k-mesh changed 14 cases' energies by 0.003 eV on average (0.4% of their mean size), and by at most 0.01.", "Molecules and crystals passed our check of the changes between like cases, against measured or tabulated enthalpies, which include the vibrations that these energies lack. r²SCAN+rVV10's mean errors, with their shares of the enthalpies' mean size, were 0.17 eV (5%) for 19 sublimations of halides, 0.10 eV (9%) for 13 gaseous dimers and adducts, 0.31 eV (33%) for 9 gas reactions that each exchange two to four F for Cl (half of it from InF₃ alone) and 0.33 eV (35%) for 4 reactions that form gaseous acetylacetonates. In the first two groups its values mostly lie above the enthalpies. On r²SCAN+rVV10's structures the four shares were 4, 8, 50 and 52% in HSE06-D3(BJ); 11, 10, 39 and 46% in rev-vdW-DF2; 43, 42, 41 and 53% in RPBE; 4, 5, 35 and 24% in ωB97M-V.", "Energies are electronic ones, extrapolated to no smearing, with no zero-point, thermal or entropy terms and no spin–orbit coupling. They hold for this slab and coverage, and the slab's size wasn't varied for this case."], "doubts": ["An amorphous surface has many unlike sites, and this is one site of one small model.", "Some of these results are doubtful; see the notes after them."], "reacting_bonds": {"site_and_mechanism": "Si goes to a bridging F of the same Al atom", "bonds_to_form": ["Br113–Al1", "Si109–F57"], "bonds_to_break": ["Si109–Br113"], "bonds_free_to_break_or_stay": ["F57–Al1"]}, "outcome": "Two saddles were found on the path. ", "values": [{"quantity": "barrier", "definition": "The energy of saddle 1 less that of the adsorbed complex. It's the path's largest rise from a minimum to a later saddle. The path itself starts 0.10 eV above the latter, and no barrier between those two was calculated. Each method takes its own largest such value, among the sound states that it calculated, so in rev-vdW-DF2 and RPBE it's from the adsorbed complex to saddle 2.", "eV": {"r²SCAN+rVV10": 1.08, "HSE06-D3(BJ)": 1.04, "rev-vdW-DF2": 1.14, "RPBE": 1.85, "ωB97M-V": 1.1}, "agreement": "The slab's 4 methods with dispersion span 0.10 eV, or 9% of r²SCAN+rVV10's value.", "zero_point_term_to_add_eV": {"r²SCAN+rVV10": -0.01}}, {"quantity": "saddle's energy from the gas", "definition": "The energy of saddle 1 less that of the reactants apart. It's negative where the saddle lies below the gas's level. Each method takes its own largest such value, among the sound states that it calculated, so in rev-vdW-DF2 and RPBE it's from the reactants apart to saddle 2.", "eV": {"r²SCAN+rVV10": 0.42, "HSE06-D3(BJ)": 0.27, "rev-vdW-DF2": 0.58, "RPBE": 1.96, "ωB97M-V": 0.42}, "agreement": "The slab's 4 methods with dispersion agree on the sign, and span 0.31 eV, or 74% of r²SCAN+rVV10's value. RPBE, without dispersion, has the same sign as r²SCAN+rVV10.", "zero_point_term_to_add_eV": {"r²SCAN+rVV10": 0.01}}, {"quantity": "reverse barrier", "definition": "The energy of saddle 1 less that of the path's end. It's the largest such rise on the way back from the path's end. Each method takes its own largest such value, among the sound states that it calculated, so in rev-vdW-DF2 and RPBE it's from the path's end to saddle 2.", "eV": {"r²SCAN+rVV10": 1.1, "HSE06-D3(BJ)": 1.11, "rev-vdW-DF2": 1.09, "RPBE": 1.66, "ωB97M-V": 1.17}, "agreement": "The slab's 4 methods with dispersion span 0.08 eV, or 7% of r²SCAN+rVV10's value.", "zero_point_term_to_add_eV": {"r²SCAN+rVV10": 0.0}}, {"quantity": "largest rise", "definition": "Each method's own largest rise from one state to a later one, between the reactants and the products, among the states that it calculated. In r²SCAN+rVV10 it's from the adsorbed complex to saddle 1.", "eV": {"r²SCAN+rVV10": 1.08, "HSE06-D3(BJ)": 1.04, "rev-vdW-DF2": 1.14, "RPBE": 1.96, "ωB97M-V": 1.1}, "agreement": "The slab's 4 methods with dispersion span 0.10 eV, or 9% of r²SCAN+rVV10's value.", "zero_point_term_to_add_eV": {"r²SCAN+rVV10": -0.01}}, {"quantity": "adsorption energy", "definition": "The energy of the adsorbed complex less that of the reactants apart. It's negative where the gas binds, before it reacts. Only places near the reacting sites were searched.", "eV": {"r²SCAN+rVV10": -0.66, "HSE06-D3(BJ)": -0.77, "rev-vdW-DF2": -0.55, "RPBE": 0.12, "ωB97M-V": -0.68}, "agreement": "The slab's 4 methods with dispersion agree on the sign, and span 0.22 eV, or 33% of r²SCAN+rVV10's value. RPBE, without dispersion, has the opposite sign to r²SCAN+rVV10.", "zero_point_term_to_add_eV": {"r²SCAN+rVV10": 0.01}}, {"quantity": "reaction energy", "definition": "The energy of the products apart less that of the reactants apart. It's negative where the step releases energy. The surface after was relaxed from this path's end, and may not be in its lowest form.", "eV": {"r²SCAN+rVV10": -0.19, "HSE06-D3(BJ)": -0.24, "rev-vdW-DF2": -0.12, "RPBE": 0.04, "ωB97M-V": -0.24}, "agreement": "The slab's 4 methods with dispersion agree on the sign, and span 0.12 eV, or 63% of r²SCAN+rVV10's value. RPBE, without dispersion, has the opposite sign to r²SCAN+rVV10.", "zero_point_term_to_add_eV": {"r²SCAN+rVV10": 0.0}}, {"quantity": "reaction energy before anything leaves", "definition": "The energy of the path's end less that of the reactants apart.", "eV": {"r²SCAN+rVV10": -0.68, "HSE06-D3(BJ)": -0.84, "rev-vdW-DF2": -0.51, "RPBE": 0.31, "ωB97M-V": -0.75}, "agreement": "The slab's 4 methods with dispersion agree on the sign, and span 0.33 eV, or 49% of r²SCAN+rVV10's value. RPBE, without dispersion, has the opposite sign to r²SCAN+rVV10.", "zero_point_term_to_add_eV": {"r²SCAN+rVV10": 0.01}}, {"quantity": "desorption energy of what leaves", "definition": "The energy of the products apart less that of the path's end. It includes the surface's relaxation afterwards, and no barrier to it was searched for.", "eV": {"r²SCAN+rVV10": 0.49, "HSE06-D3(BJ)": 0.6, "rev-vdW-DF2": 0.39, "RPBE": -0.27, "ωB97M-V": 0.51}, "agreement": "The slab's 4 methods with dispersion agree on the sign, and span 0.21 eV, or 43% of r²SCAN+rVV10's value. RPBE, without dispersion, has the opposite sign to r²SCAN+rVV10.", "zero_point_term_to_add_eV": {"r²SCAN+rVV10": -0.01}}, {"quantity": "reaction energy once the surface has settled", "definition": "The same equation's energy, with the surface after in the lowest form that a separate search found for the ligand on that atom. It was relaxed by DFT, at a cutoff of 570 eV throughout, and no path to it was calculated. This record's doubts don't cover that form. It counts from the lower form of the starting surface, and not from the path's own. In that form, 1 of the surface's own O has changed site. That state's energy includes this, on which the methods can differ much. Any moves count from a rebuilt surface, 0.21 eV below the prepared one in r²SCAN+rVV10, in which the Al atom has 4 F and 2 O as neighbours. An O and an F have also traded sites about 5 Å from that atom, which gives 0.05 eV of that gain.", "eV": {"r²SCAN+rVV10": -0.27, "rev-vdW-DF2": -0.15, "RPBE": 0.0, "HSE06-D3(BJ)": -0.3, "ωB97M-V": -0.28}, "agreement": "The slab's 4 methods with dispersion agree on the sign, and span 0.15 eV, or 56% of r²SCAN+rVV10's value."}], "rate_constants": {"about": "log₁₀ of rates in s⁻¹ over one saddle at one site, by harmonic transition-state theory. Each takes its method's energies, and r²SCAN+rVV10's quantum vibrations of the atoms that the zero-point terms cover, with those under 50 cm⁻¹ raised to that. The spread is that of the methods with dispersion. It isn't the whole error, since tunnelling, other paths, anharmonic motion and the other atoms' entropy are left out. None is given where a barrier is too low for the theory, or from a molecule that the method binds by under 3kT. They haven't been checked against measurements, and aren't rates of growth or etching.", "tables": [{"of": "From the gas over saddle 1. It's for a free site and an ideal gas at 1 Torr, and holds while adsorbed molecules mostly desorb again. None is given where they would mostly fill the site. In rev-vdW-DF2 and RPBE another of the path's rises is larger, so there the step can be slower than this.", "rates": [{"celsius": 150, "log10_per_second": {"r²SCAN+rVV10": -5.8, "HSE06-D3(BJ)": -4.0, "rev-vdW-DF2": -7.1, "RPBE": -20.0, "ωB97M-V": -5.7}, "spread_in_decades": 3.1}, {"celsius": 250, "log10_per_second": {"r²SCAN+rVV10": -4.7, "HSE06-D3(BJ)": -3.2, "rev-vdW-DF2": -5.7, "RPBE": -16.2, "ωB97M-V": -4.6}, "spread_in_decades": 2.5}, {"celsius": 350, "log10_per_second": {"r²SCAN+rVV10": -3.9, "HSE06-D3(BJ)": -2.6, "rev-vdW-DF2": -4.7, "RPBE": -13.5, "ωB97M-V": -3.8}, "spread_in_decades": 2.1}]}, {"of": "From the adsorbed complex over saddle 1. The molecule can desorb instead, so this doesn't rank gases by how readily they react. In rev-vdW-DF2 another of the path's rises is larger, so there the step can be slower than this.", "rates": [{"celsius": 150, "log10_per_second": {"r²SCAN+rVV10": -0.9, "HSE06-D3(BJ)": -0.4, "rev-vdW-DF2": -0.9, "RPBE": null, "ωB97M-V": -1.1}, "spread_in_decades": 0.7}, {"celsius": 250, "log10_per_second": {"r²SCAN+rVV10": 1.6, "HSE06-D3(BJ)": 2.0, "rev-vdW-DF2": 1.5, "RPBE": null, "ωB97M-V": 1.4}, "spread_in_decades": 0.6}, {"celsius": 350, "log10_per_second": {"r²SCAN+rVV10": 3.2, "HSE06-D3(BJ)": 3.6, "rev-vdW-DF2": 3.2, "RPBE": null, "ωB97M-V": 3.1}, "spread_in_decades": 0.5}]}, {"of": "Backwards from the path's end over saddle 1. The molecule can desorb instead, so this doesn't rank gases by how readily they react. In rev-vdW-DF2 another of the path's rises is larger, so there the step can be slower than this.", "rates": [{"celsius": 150, "log10_per_second": {"r²SCAN+rVV10": -1.4, "HSE06-D3(BJ)": -1.5, "rev-vdW-DF2": -0.6, "RPBE": null, "ωB97M-V": -2.2}, "spread_in_decades": 1.6}, {"celsius": 250, "log10_per_second": {"r²SCAN+rVV10": 1.1, "HSE06-D3(BJ)": 1.0, "rev-vdW-DF2": 1.7, "RPBE": null, "ωB97M-V": 0.5}, "spread_in_decades": 1.2}, {"celsius": 350, "log10_per_second": {"r²SCAN+rVV10": 2.8, "HSE06-D3(BJ)": 2.7, "rev-vdW-DF2": 3.3, "RPBE": null, "ωB97M-V": 2.3}, "spread_in_decades": 1.0}]}]}, "states": {"about": "All of these are r²SCAN+rVV10's, unless a key names another method. An atom's number is its place in the cell, and a bonded neighbour is any atom within about 1.3 times the sum of the covalent radii, which at a saddle can be a mere contact. Energies count from the surface before the step, with any arriving gas far away. An imaginary wavenumber is from DFT's curvature along a direction that the optimiser's model gave, so its size is a lower limit. A slab's gap and edges are those of the whole thin slab at its k-points, surface states and underside included, so they aren't the material's own. Where a molecule has no bound empty level, its LUMO is a state of its box. The dipole is the whole cell's, and is positive where its positive end is on top.", "in_order": [{"state": "the surface before the step", "is": "a minimum", "lengths_Å": {"F57–Al1": 2.08}, "bonded_neighbours_Å": {"Al1": "F51 1.69, F59 1.93, F38 1.98, F57 2.08, O92 1.82, O83 1.91", "F57": "Al3 1.75, Al1 2.08"}, "bader_charges_e": {"Al1": 2.63, "F57": -0.89}, "gap_eV": {"r²SCAN+rVV10": 4.65, "HSE06-D3(BJ)": 5.74}, "band_edges_from_the_vacuum_eV": {"r²SCAN+rVV10": {"highest_filled": -7.95, "lowest_empty": -3.31}, "HSE06-D3(BJ)": {"highest_filled": -8.81, "lowest_empty": -3.07}}, "dipole_e_Å": -0.02}, {"state": "the arriving gas", "is": "a molecule of SiBr₄", "lengths_Å": {"Si109–Br113": 2.19}, "bonded_neighbours_Å": {"Si109": "Br112 2.19, Br111 2.19, Br110 2.19, Br113 2.19", "Br113": "Si109 2.19"}, "bader_charges_e": {"Si109": 2.72, "Br113": -0.68}, "homo_lumo_gap_eV": {"r²SCAN+rVV10": 5.37, "HSE06-D3(BJ)": 6.11}}, {"state": "the adsorbed complex", "is": "a minimum off the path, the lowest that was found with the gas whole, which may lie at another site", "energy_eV": -0.66, "lengths_Å": {"Si109–Br113": 2.19, "Br111–Al35": 2.78, "Br111–F41": 3.04}, "bonded_neighbours_Å": {"Al35": "F37 1.79, F41 1.79, F54 1.92, O102 1.83, O104 1.84, Br111 2.78", "F41": "Al35 1.79, Al2 1.84", "Si109": "Br110 2.17, Br112 2.18, Br113 2.19, Br111 2.25", "Br111": "Si109 2.25, Al35 2.78", "Br113": "Si109 2.19"}, "bader_charges_e": {"Al35": 2.61, "F41": -0.91, "Si109": 2.71, "Br111": -0.67, "Br113": -0.67, "sum over the atoms from the gas": 0.06}, "gap_eV": {"r²SCAN+rVV10": 4.59, "HSE06-D3(BJ)": 5.67}, "dipole_e_Å": 0.48, "other_bonds_since_the_reactants": "Al35–Br111 formed"}, {"state": "the path's start", "is": "a minimum", "energy_eV": -0.56, "lengths_Å": {"Br113–Al1": 4.56, "Si109–F57": 3.79, "Si109–Br113": 2.2, "F57–Al1": 2.04}}, {"state": "saddle 1", "is": "a saddle", "energy_eV": 0.42, "lengths_Å": {"Br113–Al1": 3.57, "Si109–F57": 1.82, "Si109–Br113": 2.27, "F57–Al1": 3.0}, "angles_deg": {"Si109–Br113–Al1": 96, "F57–Al1–Br113": 48, "Br113–Si109–F57": 83, "Al1–F57–Si109": 132}, "imaginary_wavenumber_per_cm": 27, "bonded_neighbours_Å": {"Al1": "F51 1.69, F59 1.93, F38 1.94, O83 1.81, O92 1.83", "F57": "Al3 1.79, Si109 1.82", "Si109": "F57 1.82, Br112 2.19, Br111 2.23, Br113 2.27, Br110 2.55", "Br113": "Si109 2.27"}, "bader_charges_e": {"Al1": 2.62, "F57": -0.94, "Si109": 2.69, "Br113": -0.64}, "gap_eV": {"r²SCAN+rVV10": 3.81, "HSE06-D3(BJ)": 4.59}, "dipole_e_Å": -0.01, "other_bonds_since_the_reactants": "Al17–Br110 formed"}, {"state": "intermediate 1", "is": "a minimum", "energy_eV": -0.02, "lengths_Å": {"Br113–Al1": 3.77, "Si109–F57": 1.7, "Si109–Br113": 2.16, "F57–Al1": 2.92}, "other_bonds_since_the_reactants": "Al17–Br110 formed, and Si109–Br110 parted"}, {"state": "saddle 2", "is": "a saddle", "energy_eV": 0.39, "lengths_Å": {"Br113–Al1": 2.8, "Si109–F57": 1.7, "Si109–Br113": 2.47, "F57–Al1": 3.22}, "angles_deg": {"Si109–Br113–Al1": 109, "F57–Al1–Br113": 53, "Br113–Si109–F57": 79, "Al1–F57–Si109": 118}, "imaginary_wavenumber_per_cm": 19, "bonded_neighbours_Å": {"Al1": "F51 1.75, F38 1.95, F59 1.96, O83 1.84, O92 1.86, Br113 2.80", "F57": "Si109 1.70, Al3 1.88", "Si109": "F57 1.70, Br111 2.19, Br112 2.20, Br110 2.45, Br113 2.47", "Br113": "Si109 2.47, Al1 2.80"}, "bader_charges_e": {"Al1": 2.61, "F57": -0.94, "Si109": 2.74, "Br113": -0.65}, "gap_eV": {"r²SCAN+rVV10": 4.31, "HSE06-D3(BJ)": 5.1}, "dipole_e_Å": 0.18, "other_bonds_since_the_reactants": "Al17–Br110 and Al30–F51 formed"}, {"state": "the path's end", "is": "a minimum", "energy_eV": -0.68, "lengths_Å": {"Br113–Al1": 2.7, "Si109–F57": 1.59, "Si109–Br113": 4.01, "F57–Al1": 5.77}, "bonded_neighbours_Å": {"Al1": "F51 1.72, F38 1.94, F59 1.97, O92 1.84, O83 1.86, Br113 2.70", "F57": "Si109 1.59", "Si109": "F57 1.59, Br110 2.17, Br112 2.19, Br111 2.19", "Br113": "Al3 2.36, Al1 2.70"}, "bader_charges_e": {"Al1": 2.61, "F57": -0.88, "Si109": 2.93, "Br113": -0.78}, "gap_eV": {"r²SCAN+rVV10": 4.63, "HSE06-D3(BJ)": 5.44}, "dipole_e_Å": 0.11, "other_bonds_since_the_reactants": "Al3–Br113 formed, and Al3–F57 parted"}, {"state": "the surface after the step", "is": "a minimum", "lengths_Å": {"Br113–Al1": 2.76}, "bonded_neighbours_Å": {"Al1": "F51 1.72, F38 1.92, F59 1.96, O92 1.84, O83 1.85, Br113 2.76", "Br113": "Al3 2.35, Al1 2.76"}, "bader_charges_e": {"Al1": 2.61, "Br113": -0.78}, "gap_eV": {"r²SCAN+rVV10": 4.67, "HSE06-D3(BJ)": 5.76}, "band_edges_from_the_vacuum_eV": {"r²SCAN+rVV10": {"highest_filled": -8.01, "lowest_empty": -3.34}, "HSE06-D3(BJ)": {"highest_filled": -8.85, "lowest_empty": -3.09}}, "dipole_e_Å": -0.07, "other_bonds_since_the_reactants": "Al3–Br113 formed"}, {"state": "the leaving gas", "is": "a molecule of SiBr₃F", "lengths_Å": {"Si109–F57": 1.58}, "bonded_neighbours_Å": {"F57": "Si109 1.58", "Si109": "F57 1.58, Br110 2.18, Br111 2.18, Br112 2.18"}, "bader_charges_e": {"F57": -0.86, "Si109": 2.94}, "homo_lumo_gap_eV": {"r²SCAN+rVV10": 5.86, "HSE06-D3(BJ)": 6.57}}]}, "structures": {"about": "Positions in Å of the reacting groups and the atoms that hold them, with the vacuum along +z. The minima and saddles are r²SCAN+rVV10's. The slab is periodic in its plane, so two bonded atoms may be printed a cell apart.", "the path's start": "Al1 8.33 4.42 13.28; Al3 8.17 7.25 13.67; Al17 9.37 9.69 13.45; F38 10.27 4.72 13.21; F51 8.61 2.93 14.02; F57 8.62 5.89 14.68; F59 6.53 4.72 13.94; O83 7.49 3.70 11.73; O92 8.24 5.96 12.30; Si109 10.99 7.33 17.25; Br110 11.24 9.15 16.00; Br111 12.22 7.61 19.04; Br112 8.89 7.10 17.81; Br113 11.67 5.56 16.16", "saddle 1": "Al1 8.35 4.29 13.13; Al3 8.12 7.42 13.61; Al17 9.48 9.71 13.64; F38 10.24 4.72 13.27; F51 8.61 2.78 13.83; F57 9.07 6.61 14.90; F59 6.69 4.78 13.99; O83 7.48 3.71 11.65; O92 8.27 5.98 12.43; Si109 9.72 6.70 16.60; Br110 10.82 8.77 15.60; Br111 11.54 6.57 17.88; Br112 8.04 7.65 17.63; Br113 9.28 4.47 16.57", "saddle 2": "Al1 8.31 4.26 13.23; Al3 8.12 7.43 13.56; Al17 9.45 9.74 13.58; F38 10.22 4.59 13.21; F51 8.53 2.61 13.76; F57 9.63 6.89 14.55; F59 6.51 4.68 13.89; O83 7.49 3.71 11.67; O92 8.26 5.96 12.48; Si109 9.96 6.86 16.22; Br110 10.90 9.06 15.74; Br111 11.87 5.90 16.68; Br112 8.67 7.59 17.84; Br113 8.66 4.77 15.96", "the path's end": "Al1 8.33 4.31 13.22; Al3 8.19 7.32 13.69; Al17 9.30 9.77 13.35; F38 10.25 4.55 13.10; F51 8.53 2.74 13.88; F57 11.43 8.55 15.60; F59 6.52 4.71 13.90; O83 7.49 3.70 11.68; O92 8.26 5.95 12.38; Si109 11.84 8.00 17.03; Br110 13.51 9.13 17.83; Br111 12.34 5.86 16.85; Br112 10.07 8.24 18.28; Br113 8.89 5.83 15.38"}, "notes_on_the_results": {"doubts": ["By intermediate 1, Al17–Br110 formed, and Si109–Br110 parted too. The equation doesn't show that, and the energies include it.", "In the adsorbed complex, from which the barrier counts, the gas is bonded to Al35 and not to the reacting site. It binds there by 0.66 eV in r²SCAN+rVV10, so much of that value may be its release, and not the reaction's own barrier."]}, "run_times": ["search for a molecule's low forms with the learned potential OrbMol-v2, 2 runs (5 atoms): 10 to 11 s each on 8 vCPUs (AMD EPYC, Intel Xeon).", "search for the step's paths with the learned potential PET-MAD and D3(BJ) (113 atoms): 4,404 s on 16 vCPUs (Intel Xeon).", "r²SCAN+rVV10 relaxation, with the learned potential PET-MAD choosing the steps, 21 runs (108 to 113 atoms): 36 to 246 s each on 16 vCPUs (AMD EPYC, Intel Xeon, Intel Xeon 6975P-C).", "r²SCAN+rVV10 single point, with a search for lower electronic states, 30 runs (108 to 113 atoms): 53 to 262 s each on 16 vCPUs (AMD EPYC, AMD EPYC 9755, Intel Xeon, Intel Xeon 6975P-C, Intel Xeon Platinum 8488C).", "r²SCAN+rVV10 relaxation of a molecule in the DFT code, with the learned potential PET-MAD choosing the steps, 3 runs (5 atoms): 20 to 41 s each on 8 vCPUs (AMD EPYC, Intel Xeon).", "r²SCAN+rVV10 single point of a molecule in the DFT code, with a search for lower electronic states, 5 runs (5 atoms): 25 to 41 s each on 8 vCPUs (AMD EPYC, AMD EPYC 9755, Intel Xeon).", "r²SCAN+rVV10 search for saddles and their ends in the DFT code, with the learned potential PET-MAD choosing the steps (113 atoms): 1,405 s on 16 vCPUs (AMD EPYC).", "rev-vdW-DF2 single point of a molecule in the DFT code, with a search for lower electronic states, 4 runs (5 atoms): 20 to 45 s each on 8 vCPUs (AMD EPYC, Intel Xeon).", "RPBE single point of a molecule in the DFT code, with a search for lower electronic states, 4 runs (5 atoms): 10 to 19 s each on 8 vCPUs (AMD EPYC, Intel Xeon).", "HSE06-D3(BJ) single point of a molecule in the DFT code, with a search for lower electronic states, 2 runs (5 atoms): 22 to 27 s each on 8 vCPUs (AMD EPYC, Intel Xeon).", "ωB97M-V single point of a molecule in the DFT code, with a search for lower electronic states, 2 runs (5 atoms): 80 to 99 s each on 8 vCPUs (AMD EPYC, Intel Xeon).", "rev-vdW-DF2 single point, with a search for lower electronic states, 3 runs (108 atoms): 34 to 76 s each on 16 vCPUs (AMD EPYC, AMD EPYC 9755).", "RPBE single point, with a search for lower electronic states, 3 runs (108 atoms): 22 to 40 s each on 16 vCPUs (AMD EPYC, AMD EPYC 9755).", "HSE06-D3(BJ) single point, with a search for lower electronic states (108 atoms): 13 s on one H200.", "ωB97M-V single point, with a search for lower electronic states (108 atoms): 27 s on one H200.", "rev-vdW-DF2 single points on 4 structures in the DFT code, with a search for lower electronic states, 2 runs (113 atoms): 232 to 299 s each on 16 vCPUs (AMD EPYC 9755, Intel Xeon).", "RPBE single points on 4 structures in the DFT code, with a search for lower electronic states, 2 runs (113 atoms): 158 to 237 s each on 16 vCPUs (Intel Xeon, Intel Xeon 6975P-C).", "HSE06-D3(BJ) single points on 4 structures in the DFT code, with a search for lower electronic states, 2 runs (113 atoms): 55 to 59 s each on one H100.", "ωB97M-V single points on 4 structures in the DFT code, with a search for lower electronic states, 2 runs (113 atoms): 103 to 120 s each on one H100.", "r²SCAN+rVV10 force constants by finite differences in the DFT code, 11 runs (108 to 113 atoms): 322 to 1,488 s each on 16 vCPUs (AMD EPYC, AMD EPYC 9755, Intel Xeon, Intel Xeon 6975P-C, Intel Xeon Platinum 8488C).", "r²SCAN+rVV10 force constants by finite differences in the DFT code, 2 runs (5 atoms): 205 to 232 s each on 8 vCPUs (Intel Xeon).", "search for bound states with the learned potential PET-MAD and D3(BJ), 2 runs (113 atoms): 367 to 393 s each on 16 vCPUs (AMD EPYC).", "r²SCAN+rVV10 search for a saddle and its ends in the DFT code, with the learned potential PET-MAD choosing the steps, 2 runs (113 atoms): 276 to 295 s each on 16 vCPUs (AMD EPYC).", "search for low forms with the learned potential PET-MAD and D3(BJ), 5 runs (104 to 108 atoms): 683 to 4,035 s each on 16 vCPUs (AMD EPYC, Intel Xeon).", "search for low forms with the learned potential PET-MAD and D3(BJ) (108 atoms): 3,454 s on 32 vCPUs (AMD EPYC).", "HSE06-D3(BJ) single point, with a search for lower electronic states, 2 runs (108 atoms): 13 to 15 s each on one H100.", "ωB97M-V single point, with a search for lower electronic states, 2 runs (108 atoms): 28 to 32 s each on one H100.", "r²SCAN+rVV10 relaxation of a molecule in the DFT code, with the learned potential OrbMol-v2 choosing the steps, 2 runs (5 atoms): 16 to 17 s each on 16 vCPUs (AMD EPYC).", "HSE06-D3(BJ) single point of a molecule in the DFT code, with a search for lower electronic states, 2 runs (5 atoms): 11 s each on one H200.", "ωB97M-V single point of a molecule in the DFT code, with a search for lower electronic states (5 atoms): 17 s on one H100.", "ωB97M-V single point of a molecule in the DFT code, with a search for lower electronic states (5 atoms): 17 s on one H200."]}